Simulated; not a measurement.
{"formula": "Cr3C2", "space_group": "Pnma", "property": "the elastic constants, and the bulk, shear and Young's moduli, in a hybrid", "method": {"name": "small strains in a hybrid, starting from the crystal as relaxed in HSEsol", "program": "dft", "run_in": "HSEsol", "in_general": "The crystal is strained slightly along each independent direction, in the hybrid that relaxed it and its own magnetic order. Each cell's atoms are relaxed on a coarse k-mesh, and r²SCAN's change of stress on a fine one corrects for that, except in a magnetic or correlated insulator, or where a strain nearly closes r²SCAN's gap. The moduli are Hill's means at 0 K. The DFT code relaxes the crystal and each strained cell's atoms, and gives the stresses. Our own scripts combine them and fit the constants.", "caveats": ["Those differ slightly, which adds to the error of any difference between the runs, and can by itself fail a check."]}, "caution": "Some of these results are doubtful; see the notes after them.", "structure": {"cell": {"a": 5.573, "b": 2.758, "c": 11.573}, "sites": [["Cr", "4c", 0.0361, 0.25, 0.097], ["Cr", "4c", 0.1687, 0.25, 0.7277], ["Cr", "4c", 0.3646, 0.25, 0.9288], ["C", "4c", 0.1049, 0.25, 0.2951], ["C", "4c", 0.2242, 0.25, 0.5467]], "relaxed_in": "HSEsol", "starting_structure": "a measured one from the Crystallography Open Database"}, "values": {"bulk_modulus_in_GPa": 234, "shear_modulus_in_GPa": 183, "Young's_modulus_in_GPa": 435}, "notes_on_the_results": {"notes": ["The DFT code strained the relaxed crystal in HSEsol. Its largest moment is 2.21 μB. Its stresses are corrected for a coarse k-mesh by runs of r²SCAN. r²SCAN has next to no gap there, so that correction is rough. HSE06 is poor for d metals. In a magnetic alloy or element, HSEsol has several states of the d orbitals, and one of lower symmetry may lie below this one. In our tests in HSE06 one did in four of eight such metals, by 0.04 to 0.21 eV per atom.", "Elastic constants in GPa (atoms relaxed under strains of about 2%, x along a and y in the plane of a and b): C₁₁ = 360, C₁₂ = 138, C₁₃ = 130, C₂₂ = 609, C₂₃ = 104, C₃₃ = 430, C₄₄ = 210, C₅₅ = 160, C₆₆ = 226.", "A polycrystal, by Hill's mean: bulk modulus 234 GPa, shear modulus 183 GPa, Young's modulus 435 GPa, Poisson's ratio 0.19.", "With 30 k-points on the coarse mesh in place of 24, the bulk and shear moduli are 230 and 183 GPa, and single strains' stiffnesses move by up to 16%.", "Held at the hybrid's lattice and not its own, and with its atoms relaxed, r²SCAN gives a bulk modulus of 230 GPa and a shear modulus of 162 GPa."], "on_the_method": {"caveats": ["The DFT code strained the relaxed crystal in HSEsol. Its largest moment is 2.21 μB. Its stresses are corrected for a coarse k-mesh by runs of r²SCAN.", "With 30 k-points on the coarse mesh in place of 24, the bulk and shear moduli are 230 and 183 GPa, and single strains' stiffnesses move by up to 16%.", "r²SCAN has next to no gap there, so that correction is rough. HSE06 is poor for d metals. In a magnetic alloy or element, HSEsol has several states of the d orbitals, and one of lower symmetry may lie below this one. In our tests in HSE06 one did in four of eight such metals, by 0.04 to 0.21 eV per atom."]}}, "run_times": {"this_calculation": ["r²SCAN relaxation in a fixed cell for the elastic constants, 7 runs (20 atoms, 1,155 k-points, spin-polarised): from 11 min (8 steps) to 42 min (7 steps) on 16 vCPUs, summing to 2.6 h.", "HSEsol relaxation in a fixed cell for the elastic constants, 7 runs (20 atoms, 24 k-points, spin-polarised): from 13 min (6 steps) to 52 min (8 steps) on 16 vCPUs, summing to 3.3 h.", "r²SCAN single point for the elastic constants, 13 runs (20 atoms, spin-polarised): from 18 s (24 k-points) to 42 s (30 k-points) on 4 vCPUs (AMD EPYC), summing to 6.7 min.", "r²SCAN single point for the elastic constants, 7 runs (20 atoms, 1,155 k-points, spin-polarised): 2.6 to 8.4 min each on 16 vCPUs, summing to 34 min.", "HSEsol single point for the elastic constants, 6 runs (20 atoms, 30 k-points, spin-polarised): 7.1 to 26 min each on 16 vCPUs, summing to 91 min.", "Together these used 128 vCPU-hours."]}}